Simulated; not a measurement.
{"formula": "VWSi4", "space_group": "C2/m", "property": "optical response and colour of a metal", "method": {"name": "r²SCAN", "program": "dft", "known_error": "In our tests on 21 metals, its reflectance near 633 nm missed the measured one by 4 percentage points in the median, but by 19 to 28 in copper, TiN and AuAl₂, and in an earlier test by 38 in VN."}, "notes": ["The spectrum is that of independent particles, without local fields or spin–orbit coupling. The free electrons' damping isn't calculated, but taken as 0.1 eV. The transitions between bands are smeared by 0.1 eV, and their lifetimes, which would smooth peaks and dips, are left out.", "A reflectance is a flat surface's at normal incidence, and the colour is that of its mirror reflection in daylight. They and ε are means over polarisations. The film is free-standing and has that mean ε, and the sunlight is AM1.5G. The sphere is far smaller than the wavelength, and a value for a range is a mean over photon energy.", "The lowest plasmon is taken as the first energy at which ε₁ rises through zero with an ε₂ under 2, or under 5 if that zero is sharp. The strongest peak of energy loss can lie far higher. Over 8 eV ε₁ often grazes zero, so the plasmon can be many eV wide, and another zero could have counted. Its energy hasn't been tested against measurement."], "values": {"unscreened_plasma_energy_of_free_electrons_eV": 3.87, "least_unscreened_plasma_energy_over_polarisations_eV": 3.01, "polarisation_of_plasmon_and_onset": "in the direction in which the crystal conducts best", "lowest_plasmon_eV": 21.58, "interband_onset_eV": null, "reflectance_percent": {"450 nm": 48, "550 nm": 46, "633 nm": 41, "650 nm": 40}, "permittivity_at_633_nm": {"ε1": 18, "ε2": 8.5}, "interband_ε2": {"0.5 eV": 23, "0.75 eV": 16, "1 eV": 12, "1.25 eV": 10, "1.5 eV": 8.5, "2 eV": 8.4, "3 eV": 17, "5 eV": 24}, "colour_CIELAB": {"L*": 73, "a*": -4, "b*": -3, "C*": 5}, "sunlight_absorbed_by_an_opaque_piece_percent": 55, "daylight_through_a_10_nm_film_percent": 25, "width_of_hyperbolic_range_eV": 0.0, "absorption_of_a_small_sphere_in_water_um2_per_um3": {"400 to 700 nm": 5.3, "700 to 1350 nm": 5.2}, "mean_interband_ε2_from_800_to_2500_nm": 13}, "structure": {"cell": {"a": 8.392, "b": 3.174, "c": 6.318, "beta": 112.08}, "sites": [["V", "2a", 0, 0, 0], ["W", "2c", 0, 0, 0.5], ["Si", "4i", 0.3342, 0, 0.1608], ["Si", "4i", 0.3359, 0, 0.6745]], "relaxed_in": "r²SCAN", "starting_structure": "a calculated one from the Alexandria database"}, "ground_state": {"method": "r²SCAN", "program": "dft", "energy_above_hull_meV_per_atom": 27, "magnetic_order": "none"}, "notes_on_the_results": {"notes": ["The free electrons' plasma energy is 3.87 eV (4.3 along c, 4.1 along b and 3.0 perpendicular to the bc plane). The plasmon is given for light polarised in the direction in which the crystal conducts best. That polarisation's ε₁ first rises through zero at 1.00 eV, but with an ε₂ of 10 that is too damped to count as a plasmon. The lowest zero that is sharp, or has little loss, is the plasmon at 21.58 eV.", "Up to 8 eV, the mean ε₂ of the transitions between bands has local peaks of 20 at 2.6 eV and 25 at 5.5 eV. For light polarised in the direction in which the crystal conducts best, the ε₂ of the transitions between bands is already over 1 at 0.3 eV, the lowest energy that is looked at, so no onset is given. A clear window, in which it stays under 1 just above the plasmon, is looked for only where the plasmon lies under 5 eV.", "At 633 nm, depending on the polarisation, the reflectance runs from 38 to 46%, a contrast of 8 points.", "Between 0.5 and 5 eV, a small sphere of it in water absorbs with its most prominent peak at 0.96 eV, where its cross-section for each volume is 6.8 μm² per μm³ and ε is −1.3 + 11i for the polarisation that absorbs most. By 5 eV that cross-section has risen further, to 20. The sphere's plasmon needs ε₁ near −3.5 and a small ε₂.", "From 5.27 eV to 5.82 eV, ε₁ is negative for one polarisation and positive for another, and that is the widest of several such stretches. But to count as hyperbolic it has to be larger in size than ε₂ in both, and no such range is 0.05 eV wide. Within that stretch it comes nearest at 5.50 eV, where ε is −3.2 + 25i along c and 2.8 + 22i perpendicular to the bc plane."]}, "run_times": {"this_property": ["r²SCAN single point with independent-particle optics (6 atoms, 810 k-points, 58 bands, k·p interpolation between the k-points): 50 s on 4 vCPUs (AMD EPYC)."]}}